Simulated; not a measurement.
{"formula": "CsOH·3H2O", "space_group": "P2_1/c", "property": "band gap under pressure", "method": {"name": "r²SCAN+rVV10, from cells of slightly less and more volume with the shape and atoms relaxed, at 0 K", "program": "dft", "known_error": "In our tests of r²SCAN on nine mostly stiff crystals without moments, the gap's dE/d ln V was on average 1.0 eV from the measured one and its dE/dP 7 meV per GPa, though a soft crystal's error per GPa can be many times that."}, "notes": ["Its molecules, chains or layers are only weakly bound to one another, so the modulus, and any slope per GPa, is rough.", "The remaining notes are on the crystal's structure and ground state.", "The gap in r²SCAN+rVV10 is typically 20 to 30% too narrow, by our tests."], "structure": {"cell": {"a": 8.597, "b": 5.923, "c": 12.125, "beta": 127.78}, "sites": [["Cs", "4e", 0.1822, 0.1578, 0.2428], ["O", "4e", 0.002, 0.7067, 0.0973], ["O", "4e", 0.2696, 0.6281, 0.4361], ["O", "4e", 0.3042, 0.5345, 0.111], ["O", "4e", 0.4957, 0.1831, 0.1369], ["H", "4e", 0.1129, 0.1207, 0.4807], ["H", "4e", 0.1152, 0.6448, 0.1048], ["H", "4e", 0.3013, 0.6491, 0.0518], ["H", "4e", 0.3419, 0.5129, 0.5102], ["H", "4e", 0.3532, 0.6577, 0.4073], ["H", "4e", 0.4294, 0.6295, 0.263], ["H", "4e", 0.4235, 0.1724, 0.6268]], "relaxed_in": "r²SCAN+rVV10", "starting_structure": "a measured one from the Crystallography Open Database"}, "values": {"gap_slope_with_pressure_meV_per_GPa": 232, "gap_slope_with_log_volume_eV": -4.75, "least_direct_gap_slope_with_log_volume_eV": -4.75, "hydrostatic_bulk_modulus_GPa": 20.5}, "ground_state": {"method": "r²SCAN+rVV10", "program": "dft", "energy_above_hull_meV_per_atom": 0, "band_gap_eV": 5.33, "magnetic_order": "none"}, "notes_on_the_results": {"notes": ["With 2% less and more volume (steps of 0.02 in ln V), and the shape and atoms relaxed, the pressure changes by +0.43 and −0.39 GPa, which is a bulk modulus of 20.5 GPa. Each 1% of volume changes a by 0.26%, b by 0.08% and c by 0.54%, and the angles too.", "The r²SCAN+rVV10 gap changes by +97 meV when squeezed and by −93 meV when stretched, so dE/d ln V is −4.75 eV and dE/dP is 232.0 meV per GPa.", "The gap stays direct, so the least direct gap has nearly the same slope.", "The remaining notes are on the crystal's structure and ground state.", "Its volume ends 6% smaller than in the measured structure from which it began. The calculation leaves out thermal and zero-point expansion."]}, "run_times": {"this_property": ["r²SCAN+rVV10 relaxation in a fixed cell, 7 runs (48 atoms, 80 k-points): from 18 s (1 step) to 58 s (5 steps) on 16 vCPUs (Intel Xeon), summing to 4.9 min.", "r²SCAN+rVV10 single point with band energies, 3 runs (48 atoms, 24 k-points, bands at 36 k-points): 9 to 29 s each on 16 vCPUs (Intel Xeon), summing to 49 s.", "Together these used 91 vCPU-minutes."]}}